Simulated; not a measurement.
{"formula": "MgZr3Zn4", "space_group": "I4/mmm", "property": "electric field gradients and quadrupole couplings", "method": {"name": "r²SCAN", "program": "dft", "known_error": "In our tests on 74 crystals, 83 quadrupole couplings of various elements lay typically 10% from the measured ones, and within 25% four times in five, though small ones can be far off."}, "notes": ["The gradients are for atoms at rest. Vzz is the tensor's principal value of largest size. A coupling is the size of eQVzz/h, for the isotope's tabulated quadrupole moment Q (Stone, IAEA, INDC(NDS)-0833, 2021). A site's number counts its element's sites in the structure's order."], "caution": "Some of these results are doubtful; see the notes after them.", "values": {"sites": {"Mg": {"Vzz_1e21_V_per_m2": 0.36, "asymmetry": 0.0, "isotope": "25Mg", "quadrupole_coupling_size_MHz": 1.73, "highest_NQR_line_MHz": 0.52}, "Zr1": {"Vzz_1e21_V_per_m2": -6.0, "asymmetry": 0.0, "isotope": "91Zr", "quadrupole_coupling_size_MHz": 25.5, "highest_NQR_line_MHz": 7.66}, "Zr2": {"Vzz_1e21_V_per_m2": 2.53, "asymmetry": 0.0, "isotope": "91Zr", "quadrupole_coupling_size_MHz": 10.7, "highest_NQR_line_MHz": 3.22}, "Zn": {"Vzz_1e21_V_per_m2": 2.14, "asymmetry": 0.58, "Vzz_axis": "at right angles to c", "isotope": "67Zn", "quadrupole_coupling_size_MHz": 6.32, "highest_NQR_line_MHz": 1.79}}}, "structure": {"cell": {"a": 4.588, "c": 13.595}, "sites": [["Mg", "2a", 0, 0, 0], ["Zr", "2b", 0, 0, 0.5], ["Zr", "4e", 0, 0, 0.2454], ["Zn", "8g", 0, 0.5, 0.1205]], "relaxed_in": "r²SCAN", "starting_structure": "a calculated one from the Alexandria database"}, "ground_state": {"method": "r²SCAN", "program": "dft", "energy_above_hull_meV_per_atom": 12, "magnetic_order": "none"}, "notes_on_the_results": {"notes": ["At Mg, Zr1 and Zr2, a coarser mesh of k-points may change the gradient by up to a quarter, or by 0.04 × 10²¹ V/m² where it is small."]}, "run_times": {"this_property": ["r²SCAN single point with electric field gradients (8 atoms, 3,087 k-points): 15 s on 16 vCPUs (AMD EPYC).", "r²SCAN single point with electric field gradients (8 atoms, 1,600 k-points): 25 s on 4 vCPUs (AMD EPYC).", "Together these used 5.7 vCPU-minutes."]}}